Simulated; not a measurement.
{"film": "amorphous Ga–Zn oxide (Ga:Zn = 1:2)", "defect": "an oxygen vacancy", "method": "Plane-wave PAW DFT in VASP 6.6.1, with the potentials In_d, Ga_d_GW, Zn, O and H, at 450 eV, in a periodic amorphous cell of about 72 metal atoms, made self-consistent at the one k-point (¼, ¼, ¼). Each run begins with a rough one in PBEsol, which in a charged cell gives a BRMIX warning, as it starts from neutral atoms. Every run is a single point at a structure that r²SCAN relaxed in our DFT code, in a cell that a learned potential had quenched. A defect's structure is a minimum from a search about one site. It needn't be the lowest there, nor its charge the stable one. The cell has one defect for about 100 O, and a uniform background cancels any charge. Its O are matched to the perfect film's by the least movement, which also names any vacant site, and a distance from the defect is from the nearest of that site and its H. r²SCAN and LAK are meta-GGAs, and HSE06 is a screened hybrid. A quadrupole coupling, as NMR sees it, is C_Q = eQV_zz/h, where V_zz is the largest principal value in size of the electric field gradient at the nucleus, with the atoms at rest and no spin. η is that tensor's asymmetry, from 0 to 1, and near 1 the sign of C_Q means little. Q is 2.85783 for ²H, −25.58 for ¹⁷O, 772 for ¹¹⁵In, 107 for ⁷¹Ga and 122 for ⁶⁷Zn, in mb (Pyykkö, Mol. Phys. 116, 1328, 2018), the last good to 8%. The cores are frozen, so their polarisation is left out. The atoms described are any H, any hydroxyl's O, the nearest metal to any H on metal and, where electrons are trapped, the nearby metal or pair of metals whose spheres gain most s electrons in r²SCAN. Beside an H, those must also match the metals that hold the electrons in our DFT code. If that leaves no O or no metal, the most changed one is added, which is that within 4 Å whose 1s level the defect moves most, up or down. In, Ga and Zn count as bonded to O within 2.65, 2.35 and 2.5 Å, and to H within 2.45, 2.2 and 2.25, and H to O within 1.3.", "film's_making": "The film is modelled by 7 cubic, periodic and stoichiometric cells of 156 atoms, with no surface and no hydrogen of their own. A learned potential cooled each from a melt, at 30 K/ps from 1,900 to 700 K, at no pressure. Most compositions were cooled more slowly, but those like this one then tend to crystallise. 1 more of this film's cells was dropped for beginning to crystallise. r²SCAN relaxed the cells to zero pressure, though a cube keeps a shear stress of about 1 GPa, and aged them: it put a vacancy (neutral, and +2) or a proton at each O, or a hydride beside each metal atom, relaxed, undid that and relaxed again, and kept any form that was over 0.04 eV lower with no O–O or metal–metal bond. A wider search can still find lower ones. A sputtered or ALD film isn't made so, and its structure may differ.", "known_errors": "Against PySCF's r²SCAN with all electrons in 11 small molecules, the gradients at In, Ga and Zn were on average 10 to 12% too small with the usual potentials, and 2 to 4% with semicore ones, which free the next s and p shells. With either they were about 4% too small at O, and 3% too large at H. In four cells of amorphous InGaZnO₄, semicore potentials raised In's by 10%, Ga's by 9% and Zn's by 4%. No value here is corrected for that. In five defects' cells with the usual potentials, a cutoff of 600 eV or four k-points moved an element's in r²SCAN by under 1% on average. No larger cell was tried, and no second code has repeated a film.", "lab_check": "Against seven measured couplings of Zn, Ga and O in crystalline oxides and hydroxides, r²SCAN's median miss was 20%, which misses our bar of 15%, LAK's 20% and HSE06's 18%. r²SCAN's were 20 to 26% too small at three Ga, 43% at the one Zn, and up to 17% too large at three O. With semicore potentials, which we tried afterwards, its median miss was 18%. We found none at In or H, or in a film.", "series": "Quadrupole couplings: oxygen vacancies in amorphous Ga–Zn oxide (Ga:Zn = 1:2)", "cell": {"name": "cell 7, site 140", "atoms_with_no_defect": "Ga24 Zn48 O84", "side_Å": 12.62, "film's_density_g/cm³": 5.14}, "charge": "0", "metals_about_the_vacant_site_in_the_perfect_film": "GaZn2", "atoms_within_4_Å_of_the_defect_or_described_below,_by_their_numbers_in_this_cell,_xyz_in_Å": "the vacant site: 0.00 0.00 0.00; Zn 25: 0.68 -0.67 0.89; Ga 9: -1.24 0.95 0.28; Zn 71: 1.01 0.52 -1.32; O 82: -1.51 1.41 2.04; O 140: 1.28 -2.64 0.43; O 145: 2.19 -1.10 -1.68; O 89: 0.03 -1.40 2.63; O 105: -1.42 2.55 -0.70; O 113: -3.00 0.24 0.10; O 143: -0.14 0.48 -2.98; O 115: 2.42 -0.46 1.87; O 126: -1.96 -1.64 -1.84; O 112: 2.16 2.10 -1.46; Zn 24: 0.21 2.46 2.28; Ga 2: -0.71 -1.33 -3.12; O 79: 1.92 2.51 1.43; Zn 27: -1.62 1.89 -2.50; Zn 59: -0.20 -3.18 1.61; Ga 15: 1.64 -2.98 -1.35; Ga 1: -3.42 -0.59 -1.48; Zn 45: 1.31 -0.26 3.55; O 95: 0.35 -2.83 -2.71; Zn 28: 3.32 1.24 1.79; Zn 62: 3.88 -0.63 -0.72", "nuclei": [{"nucleus": "¹⁷O of atom 89", "is": "the most changed O within 4 Å", "neighbours_(and_how_many_O_each_metal_has)": "Zn at 1.95 Å (4 O), Zn at 1.95 Å (4 O), Zn at 1.99 Å (3 O), Zn at 2.06 Å (4 O)", "from_the_defect_Å": 2.98, "in_the_perfect_film": "Zn at 1.93 Å (4 O), Zn at 1.97 Å (4 O), Zn at 2.02 Å (4 O), Ga at 2.07 Å (5 O)", "moved_from_there_Å": 0.73, "in_the_perfect_film_in_r²SCAN": {"C_Q_MHz": -1.38, "η": 0.37}, "C_Q_MHz": {"r²SCAN": 3.6, "LAK": 3.44, "HSE06": 3.7}, "η": {"r²SCAN": 0.69, "LAK": 0.73, "HSE06": 0.66}}, {"nucleus": "⁶⁷Zn of atom 25", "is": "a metal with a share of the trapped electrons", "neighbours": "O at 1.99, 2.01 and 2.11 Å; nearest metal Zn at 2.53 Å", "from_the_defect_Å": 1.3, "in_the_perfect_film": "O at 1.89, 2.01, 2.02 and 2.02 Å; nearest metal Zn at 2.74 Å", "moved_from_there_Å": 0.65, "s_electrons_gained_in_r²SCAN": 0.07, "in_the_perfect_film_in_r²SCAN": {"C_Q_MHz": -19.3, "η": 0.68}, "C_Q_MHz": {"r²SCAN": -16.6, "LAK": -17.6, "HSE06": -18.2}, "η": {"r²SCAN": 0.43, "LAK": 0.41, "HSE06": 0.41}}, {"nucleus": "⁷¹Ga of atom 9", "is": "a metal with a share of the trapped electrons", "neighbours": "O at 1.83, 1.89 and 1.90 Å; nearest metal Zn at 2.58 Å", "from_the_defect_Å": 1.59, "in_the_perfect_film": "O at 1.82, 1.82, 1.85 and 1.86 Å; nearest metal Zn at 2.89 Å", "moved_from_there_Å": 0.25, "s_electrons_gained_in_r²SCAN": 0.05, "in_the_perfect_film_in_r²SCAN": {"C_Q_MHz": 8.9, "η": 0.58}, "C_Q_MHz": {"r²SCAN": 10.6, "LAK": 11.4, "HSE06": 11.3}, "η": {"r²SCAN": 0.56, "LAK": 0.63, "HSE06": 0.61}}], "other_atoms_within_4_Å": {"columns": "the atom (and its neighbours), its distance from the defect in Å, C_Q in MHz in the perfect film in r²SCAN, the same here in r²SCAN, LAK and HSE06, and η here in r²SCAN", "rows": ["Zn 71 (3 O, was 4 O) 1.74 -14.4 -9.5 -9.4 -9.5 0.36", "O 82 (GaZn2) 2.90 2.39 -3.33 -3.18 -3.42 0.86", "O 140 (GaZn3, was GaZn2) 2.97 -3.80 -3.28 -3.12 -3.46 0.43", "O 145 (GaZn3) 2.97 1.94 -2.02 -1.94 -2.08 0.48", "O 105 (GaZn2) 3.00 5.27 5.55 5.13 5.71 0.55", "O 113 (Ga3) 3.01 5.73 5.82 5.36 6.04 0.32", "O 143 (GaZn3) 3.02 -2.45 2.89 2.77 2.96 0.52", "O 115 (Zn4) 3.09 -2.35 1.88 1.83 1.89 0.66", "O 126 (Ga2Zn) 3.15 5.07 4.67 4.26 4.89 0.52", "O 112 (GaZn2) 3.34 4.98 5.22 4.89 5.38 0.17", "Zn 24 (4 O) 3.36 27.1 27.7 28.2 28.0 0.26", "Ga 2 (4 O) 3.47 -17.5 -17.6 -17.5 -18.3 0.88", "O 79 (GaZn2) 3.47 4.91 5.12 4.76 5.27 0.29", "Zn 27 (4 O) 3.53 15.4 17.1 17.4 17.6 0.88", "Zn 59 (4 O) 3.57 27.1 32.8 33.5 33.2 0.36", "Ga 15 (5 O, was 4 O) 3.66 14.4 15.4 15.8 16.0 0.75", "Ga 1 (4 O) 3.77 10.9 10.2 10.2 10.7 0.92", "Zn 45 (4 O) 3.80 20.8 23.7 24.2 24.0 0.54", "O 95 (Ga2Zn2) 3.93 -3.98 -4.03 -3.84 -4.20 0.76", "Zn 28 (4 O) 3.97 17.8 14.8 15.1 15.4 0.64", "Zn 62 (4 O) 4.00 -24.3 -22.9 -23.3 -23.7 0.74"]}, "run_times": ["r²SCAN ground state, with core levels and field gradients, in VASP, 2 runs (155 to 156 atoms): 392 to 470 s each on 16 vCPUs (AMD EPYC).", "LAK ground state, with core levels and field gradients, in VASP (155 atoms): 573 s on 16 vCPUs (AMD EPYC).", "HSE06 ground state, with core levels and field gradients, in VASP (155 atoms): 3,099 s on 16 vCPUs (AMD EPYC)."]}